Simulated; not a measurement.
{"formula": "Sr2CuO2Se", "space_group": "P4/mmm", "property": "orbital make-up of the electronic states", "method": {"name": "r²SCAN, with Löwdin's projections of the states", "program": "our DFT code", "known_error": "In our tests on 61 crystals, our DFT code and VASP agreed within 0.05 eV on a centre and 1 point on a share nine times in ten, but another choice of orbitals often changes a share by 10 to 60% of itself, and typically moves a centre by 0.1 eV, or by 0.3 for an early metal's d and 0.7 for a metal's p."}, "notes": ["Our DFT code projects the states on free atoms' orbitals, made orthogonal by Löwdin's method, and our own script averages over energy, so counts and shares are approximate.", "A shell's centre is the mean energy of the middle 80% of its filled states, over all its element's atoms, and its marks are the means around their 10% and 90% points. Its count includes its share of the bonds, so a formally empty shell has one too.", "What a shell has below the lowest energy that is counted, as in the 2s bands of N, O and F, is left out, so its count can be short.", "Energies are from the valence-band top, and states are counted down to −12 eV. A shell may have gaps between its marks, so its centre is a mean and needn't be a level. Weight in a distant band can pull a mark far out, and the centre too.", "The shares of the highest filled and the lowest empty state are means over any states that are degenerate with them. Those within 0.3 eV can differ, since a flatter band nearby can outweigh that state.", "The rest of the states lies in shells that aren't named, such as most elements' outer s, or in no orbital, as between the atoms. Most metals' empty p shells aren't projected on, so their neighbours' counts and shares take in part of that weight.", "The empty d shell of Sr is projected on for the shares, and not for the counts.", "The d shell of Sr is wide enough to take in part of the neighbours' states, so its weight in the filled states can be too high.", "These states are calculated without spin–orbit coupling, which would split Se 4p.", "The remaining notes are on the crystal's structure and ground state.", "r²SCAN binds monovalent Cu in oxides too weakly against divalent Cu and the metal, by about 0.1 eV for each Cu atom in our test against measurement. So it makes Cu₂O unstable against CuO and Cu, though the real one is stable.", "r²SCAN can choose the wrong magnetic order, or give one to a crystal that really has none."], "caution": "The crystal's structure or ground state is in some doubt; see the notes after the results.", "structure": {"cell": {"a": 3.917, "c": 6.933}, "sites": [["Sr", "2g", 0, 0, 0.2421], ["Cu", "1c", 0.5, 0.5, 0], ["O", "2f", 0, 0.5, 0], ["Se", "1d", 0.5, 0.5, 0.5]], "relaxed_in": "r²SCAN", "starting_structure": "a calculated one from the Materials Project"}, "values": {"filled_shells": {"Cu 3d": {"electrons_per_atom": 9.3, "centre_eV": -2.7, "lower_mark_eV": -4.7, "upper_mark_eV": -1.1}, "O 2p": {"electrons_per_atom": 5.3, "centre_eV": -3.01, "lower_mark_eV": -5.3, "upper_mark_eV": -1.1}, "Se 4p": {"electrons_per_atom": 5.4, "centre_eV": -1.25, "lower_mark_eV": -2.4, "upper_mark_eV": -0.2}}, "shares_within_0.3_eV_of_the_valence_band_top_percent": {"Se 4p": 73, "O 2p": 10, "Sr 4d": 9, "Cu 3d": 5, "the rest": 2}, "shares_within_0.3_eV_of_the_conduction_band_bottom_percent": {"Cu 3d": 61, "O 2p": 19, "Se 4p": 4, "Sr 4d": 2, "the rest": 14}, "shares_of_the_highest_filled_state_percent": {"Se 4p": 87, "Sr 4d": 11, "O 2p": 2}, "shares_of_the_lowest_empty_state_percent": {"Cu 3d": 63, "O 2p": 14, "Se 4p": 5, "Sr 4d": 2, "the rest": 16}}, "ground_state": {"method": "r²SCAN", "program": "our DFT code", "energy_above_hull_meV_per_atom": 24, "magnetic_order": "antiferromagnetic"}, "notes_on_the_results": {"notes": ["The remaining notes are on the crystal's structure and ground state.", "Without a U, the gap in r²SCAN of a compound with moments on an open d shell can be several times too narrow."]}, "run_times": {"this_property": ["Our DFT code, r²SCAN single point with density of states, 2 runs (12 atoms, 6×6×6 k-mesh, 11×11×11 k-mesh for the density of states, spin-polarised): 1.8 to 2.1 min each on 16 vCPUs (AMD EPYC).", "Of these, the runs added for the analysis of the shells (methods run: r²SCAN) used 34 vCPU-minutes.", "Of these, the runs added for the analysis of the band edges (methods run: r²SCAN) used 29 vCPU-minutes.", "A calculation may also rest on runs that weren't added for it."]}}